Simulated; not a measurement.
{"formula": "La2O2(O2)", "space_group": "C2/m", "property": "electric field gradients and quadrupole couplings", "method": {"name": "r²SCAN", "program": "dft", "known_error": "In our tests on 74 crystals, 83 quadrupole couplings of various elements lay typically 10% from the measured ones, and within 25% four times in five, though small ones can be far off."}, "notes": ["The gradients are for atoms at rest. Vzz is the tensor's principal value of largest size. A coupling is the size of eQVzz/h, for the isotope's tabulated quadrupole moment Q (Stone, IAEA, INDC(NDS)-0833, 2021). A site's number counts its element's sites in the structure's order.", "The remaining notes are on the crystal's structure and ground state.", "The gap in r²SCAN is typically 20 to 30% too narrow, by our tests."], "caution": "Some of these results are doubtful; see the notes after them.", "structure": {"cell": {"a": 6.339, "b": 4.373, "c": 6.587, "beta": 93.94}, "sites": [["La", "4i", 0.1978, 0, 0.7335], ["O", "4g", 0, 0.3312, 0], ["O", "4i", 0.1787, 0, 0.3673]], "relaxed_in": "r²SCAN", "starting_structure": "a calculated one from the Alexandria database"}, "values": {"sites": {"La": {"Vzz_1e21_V_per_m2": 11.1, "asymmetry": 0.03, "Vzz_axis": "at 66° to its shortest bond (to O)", "isotope": "139La", "quadrupole_coupling_size_MHz": 55.5, "highest_NQR_line_MHz": 11.9}, "O1": {"Vzz_1e21_V_per_m2": 29.3, "asymmetry": 0.08, "isotope": "17O", "quadrupole_coupling_size_MHz": 18.1, "highest_NQR_line_MHz": 5.43}, "O2": {"Vzz_1e21_V_per_m2": 1.37, "asymmetry": 0.97, "isotope": "17O", "quadrupole_coupling_size_MHz": 0.846, "highest_NQR_line_MHz": 0.225}}}, "ground_state": {"method": "r²SCAN", "program": "dft", "energy_above_hull_meV_per_atom": 37, "magnetic_order": "none"}, "notes_on_the_results": {"notes": ["Where the asymmetry is near 1, Vzz's sign and axis say little.", "The remaining notes are on the crystal's structure and ground state.", "The crystal lies 37 meV per atom above another structure of this formula, one built by analogy with a form of NdO₂, in space group C2/m too but with its atoms arranged differently."]}, "run_times": {"this_property": ["r²SCAN single point with electric field gradients (6 atoms, 420 k-points): 9 s on 4 vCPUs (AMD EPYC)."]}}